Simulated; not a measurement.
{"formula": "SbTe2", "space_group": "P-3m1", "property": "relaxed structure and formation energy", "method": {"name": "r²SCAN+rVV10", "program": "dft", "known_error": "On layered crystals in our tests, it missed measured formation enthalpies by 0.08 eV per atom and volumes by 1.9% on average. Its competing phases and elements may have used one too. Put on one zero, their energies agreed within 0.13 meV per atom in nine of ten, but about one magnetic run in fifty ended in another state."}, "notes": ["A learned potential took the relaxation's first steps, and DFT finished it. No distortion of lower symmetry was looked for, except any that an order of spins or orbitals brings, so the crystal may be unstable against one.", "The values with spin–orbit coupling rest on a further run, with no atom moved. All the others leave it out.", "The hull is built from a list of measured and predicted phases of these elements, in the same method. Most of those were relaxed by a learned potential and then loosely by DFT, which in a few left the potential's cell as it was.", "The states at the Fermi level are averaged over about 0.1 eV.", "The formation energy is relative to rhombohedral Sb and trigonal Te."], "caution": "Some of these results are doubtful; see the notes after them.", "values": {"formation_energy_eV_per_atom": -0.043, "energy_above_hull_meV_per_atom": 64, "cohesive_energy_eV_per_atom": 2.64, "band_gap_eV": 0.0, "states_at_fermi_level_per_eV_per_atom": 0.68, "unenhanced_sommerfeld_coefficient_mJ_per_K2_per_mol_of_atoms": 1.6, "density_g_per_cm3": 6.56, "volume_Å3_per_atom": 31.81, "magnetic_order": "none", "formation_energy_with_spin_orbit_eV_per_atom": -0.042, "band_gap_with_spin_orbit_eV": 0.0, "states_at_fermi_level_with_spin_orbit_per_eV_per_atom": 0.69, "dimensions_of_bonding": 2, "is_polar": false, "nearest_neighbours_Å": {"Sb–Te": 3.02}, "neighbours": {"Sb": "6 Te at 3.02 Å [SbTe₆ octahedron, angles 86 to 94°]", "Te": "3 Sb at 3.02 Å"}, "lowest_mixture_of_other_formulas": [{"formula": "Sb2Te3", "space_group": "R-3m", "share_of_atoms": 0.833, "formation_energy_eV_per_atom": -0.128, "structure_is_from": "the Materials Project"}, {"formula": "Te", "share_of_atoms": 0.167}], "energy_above_that_mixture_meV_per_atom": 64}, "structure": {"cell": {"a": 4.123, "c": 6.481}, "sites": [["Sb", "1a", 0, 0, 0], ["Te", "2d", "1/3", "2/3", 0.2857]], "relaxed_in": "r²SCAN+rVV10", "before_relaxation": {"source": "a calculated one from the Materials Project", "space_group": "P-3m1", "cell": {"a": 4.358, "c": 5.818}, "sites": [["Sb", "1a", 0, 0, 0], ["Te", "2d", "1/3", "2/3", 0.3058]]}}, "notes_on_the_results": {"notes": ["In a separate calculation of its elastic constants at 0 K, a strain lowered the structure's energy, so it came out mechanically unstable. These values are for it undistorted.", "The strongest bonds, judged by their lengths, form layers, and the shortest contact between those is Te–Te at 3.66 Å.", "Another structure of this formula, one from the Materials Project in space group P-3m1 too, with much the same sites but 2% smaller in volume, lies 11 meV per atom above the crystal.", "No moments survive from a start with parallel spins. The first, coarse run had moments, which died in the relaxation."]}, "run_times": {"relaxation_and_ground_state": ["r²SCAN+rVV10 single point, 3 runs (3 atoms): from 4 s (108 k-points, spin-polarised) to 5 s (384 k-points, spin-polarised, light settings) on 4 vCPUs, summing to 13 s.", "r²SCAN+rVV10 relaxation, 3 runs (3 atoms): from 10 s (525 k-points, spin-polarised, 6 steps) to 36 s (2,250 k-points, 14 steps) on 4 vCPUs, summing to 57 s.", "r²SCAN+rVV10 single point with band energies (3 atoms, 576 k-points, bands at 258 k-points): 8 s on 4 vCPUs (Intel Xeon 6975P-C).", "r²SCAN+rVV10 single point with density of states (3 atoms, 1,728 k-points): 17 s on 4 vCPUs (Intel Xeon Platinum 8488C).", "r²SCAN+rVV10+SOC single point with density of states (3 atoms, 1,728 k-points): 3 s on one H100 GPU.", "Together these used 6.3 vCPU-minutes and 3 s of an H100."]}}